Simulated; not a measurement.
{"formula": "C6H8CdClO3P", "space_group": "C2/c", "property": "band gap under pressure", "method": {"name": "r²SCAN+rVV10, from cells of slightly less and more volume with the shape and atoms relaxed, at 0 K", "program": "dft", "known_error": "In our tests of r²SCAN on nine mostly stiff crystals without moments, the gap's dE/d ln V was on average 1.0 eV from the measured one and its dE/dP 7 meV per GPa, though a soft crystal's error per GPa can be many times that."}, "notes": ["Its molecules, chains or layers are only weakly bound to one another, so the modulus, and any slope per GPa, is rough.", "The remaining notes are on the crystal's structure and ground state.", "The gap in r²SCAN+rVV10 is typically 20 to 30% too narrow, by our tests."], "caution": "Some of these results are doubtful; see the notes after them.", "structure": {"cell": {"a": 24.742, "b": 5.821, "c": 13.741, "beta": 120.34}, "sites": [["Cd", "4a", 0, 0, 0], ["Cd", "4e", 0, 0.2323, 0.25], ["H", "8f", 0.058, 0.4333, 0.998], ["H", "8f", 0.061, 0.3933, 0.1125], ["H", "8f", 0.076, 0.2447, 0.8644], ["H", "8f", 0.1644, 0.0693, 0.2491], ["H", "8f", 0.1606, 0.212, 0.0665], ["H", "8f", 0.1705, 0.3935, 0.3804], ["H", "8f", 0.2146, 0.1193, 0.5413], ["H", "8f", 0.2204, 0.4446, 0.6711], ["C", "8f", 0.1605, 0.2672, 0.8102], ["C", "8f", 0.1911, 0.0804, 0.7956], ["C", "8f", 0.1945, 0.4622, 0.8689], ["C", "8f", 0.2108, 0.2183, 0.1005], ["C", "8f", 0.2413, 0.0311, 0.0867], ["C", "8f", 0.2444, 0.4113, 0.1598], ["P", "8f", 0.0793, 0.2606, 0.7653], ["O", "8f", 0.0481, 0.0447, 0.6959], ["O", "8f", 0.0488, 0.4864, 0.708], ["O", "8f", 0.0621, 0.312, 0.0501], ["Cl", "8f", 0.0825, 0.2163, 0.4635]], "relaxed_in": "r²SCAN+rVV10", "starting_structure": "a measured one from the Crystallography Open Database"}, "values": {"gap_slope_with_pressure_meV_per_GPa": null, "gap_slope_with_log_volume_eV": null, "least_direct_gap_slope_with_log_volume_eV": null, "hydrostatic_bulk_modulus_GPa": 24.7}, "ground_state": {"method": "r²SCAN+rVV10", "program": "dft", "energy_above_hull_meV_per_atom": 132, "band_gap_eV": 3.95, "magnetic_order": "none"}, "notes_on_the_results": {"notes": ["With 2% less and more volume (steps of 0.02 in ln V), and the shape and atoms relaxed, the pressure changes by +0.53 and −0.45 GPa, which is a bulk modulus of 24.7 GPa. Each 1% of volume changes a by 0.28%, b by 0.25% and c by 0.36%, and the angles too.", "The r²SCAN+rVV10 gap changes by −4 meV when squeezed and by −6 meV when stretched. Those make no single slope. The squeezed side alone gives a dE/d ln V of 0.22 eV and the stretched side −0.28, and neither counts as a result.", "The least direct gap changes by +5 meV when squeezed and by −14 meV when stretched. Those make no single slope. The squeezed side alone gives a dE/d ln V of −0.27 eV and the stretched side −0.72, and neither counts as a result."]}, "run_times": {"this_property": ["r²SCAN+rVV10 relaxation in a fixed cell, 9 runs (80 atoms, 60 k-points): from 23 s (2 steps) to 2.5 min (7 steps) on 16 vCPUs, summing to 11 min.", "r²SCAN+rVV10 single point with band energies, 3 runs (80 atoms, 16 k-points, bands at 29 k-points): 44 to 52 s each on 16 vCPUs (Intel Xeon), summing to 2.4 min.", "Together these used 3.6 vCPU-hours."]}}